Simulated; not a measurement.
{"formula": "FeGe", "space_group": "P2_13", "property": "relaxed structure and formation energy", "method": {"name": "r²SCAN", "program": "dft", "known_error": "On magnetic metals in our tests, it missed measured formation enthalpies by 0.08 eV per atom and volumes by 2% on average."}, "notes": ["A learned potential took the relaxation's first steps, and DFT finished it. No distortion of lower symmetry was looked for, except any that an order of spins or orbitals brings, so the crystal may be unstable against one.", "The hull is built from a list of measured and predicted phases of these elements, in the same method. Most of those were relaxed by a learned potential and then loosely by DFT, which in a few left the potential's cell as it was.", "In our tests the cohesive energies of 22 transition metals missed by 0.4 eV per atom on average, and a compound carries its elements' errors in proportion.", "The states at the Fermi level are averaged over about 0.1 eV.", "The formation energy is relative to ferromagnetic bcc Fe and diamond Ge.", "A real form can lie above another if it is made at high pressure or temperature. DFT can also misrank two forms, as r²SCAN puts rutile above anatase, and hcp Co above bcc.", "r²SCAN puts the magnetic metals Cr, Fe and Co too low in energy beside many of their compounds, so one that has been made can seem unstable, most of all where that element is among its competing phases. In our tests, the formation energies of CoSb, Co₂P, Zr₂Co, HfCo₂, FeGe, FeSi and Cr₃Si lay about 0.1 to 0.2 eV per atom above measured ones, but those of Pt's alloys with Cr or Fe (CrPt₃, FePt, FePt₃ and Fe₃Pt) lay about as far below.", "r²SCAN can give a metal moments that are too large, or that the real one lacks, and can choose the wrong order."], "caution": "Some of these results are doubtful; see the notes after them.", "structure": {"cell": {"a": 4.723}, "sites": [["Fe", "4a", 0.1146, 0.1146, 0.1146], ["Ge", "4a", 0.4074, 0.4074, 0.4074]], "relaxed_in": "r²SCAN", "before_relaxation": {"source": "a measured one from the Crystallography Open Database", "space_group": "P2_13", "cell": {"a": 4.689}, "sites": [["Fe", "4a", 0.115, 0.115, 0.115], ["Ge", "4a", 0.408, 0.408, 0.408]]}}, "values": {"formation_energy_eV_per_atom": 0.113, "energy_above_hull_meV_per_atom": 164, "cohesive_energy_eV_per_atom": 4.16, "band_gap_eV": 0.0, "states_at_fermi_level_per_eV_per_atom": 0.3, "unenhanced_sommerfeld_coefficient_mJ_per_K2_per_mol_of_atoms": 0.71, "density_g_per_cm3": 8.1, "volume_Å3_per_atom": 13.17, "magnetic_order": "antiferromagnetic", "kind_of_order_is_decided_in_this_method": true, "net_moment_μB_per_formula_unit": 0.0, "dimensions_of_bonding": 3, "is_polar": false, "nearest_neighbours_Å": {"Fe–Ge": 2.39}, "neighbours": {"Fe": "7 Ge (1 at 2.39, 3 at 2.46 and 3 at 2.65 Å) and 6 Fe at 2.90 Å", "Ge": "7 Fe (1 at 2.39, 3 at 2.46 and 3 at 2.65 Å)"}, "shortest_distances_of_other_pairs_Å": {"Ge–Ge": 2.92}, "lowest_mixture_of_other_formulas": [{"formula": "Fe3Ge", "space_group": "Pm-3m", "share_of_atoms": 0.667, "formation_energy_eV_per_atom": -0.075, "structure_is_from": "the Materials Project"}, {"formula": "Ge", "share_of_atoms": 0.333}], "energy_above_that_mixture_meV_per_atom": 164}, "measured": ["Measured at an unlisted temperature: a = 4.689 Å (Lebech et al., Journal of Physics: Condensed Matter 1, 6105, 1989; COD 1524803). The relaxed volume is 2.2% larger. In the measured cell, the relaxed fractional coordinates put every atom within 0.01 Å of its measured place.", "The measured magnetic order is ferromagnetic, twisted into a long helix of about 700 Å, at 5 K, by small-angle neutron scattering, on a polycrystal (Siegfried et al., arXiv:1609.08358, 2016).", "The measured net moment is 1 μB per formula unit, on a bulk sample (quoted by Zhang et al., Scientific Reports, 2017).", "The measured ordered moment of its Fe atoms is 1 μB (quoted by Guritanu et al., arXiv:cond-mat/0702341, 2007).", "The measured Curie temperature is 278 K, where helical order sets in, from the heat capacity, on single crystals (Wilhelm et al., arXiv:1610.00862, 2016).", "The measured spin-wave stiffness is 194 meV Å², extrapolated to 0 K from data above 225 K, by small-angle neutron scattering, on a polycrystal (Siegfried et al., arXiv:1609.08358, 2016).", "The measured bulk modulus is 130 GPa, at 295 K, by x-ray diffraction under pressure, on a powder (Wilhelm et al., arXiv:cond-mat/0703031, 2007).", "The measured slope of the bulk modulus with pressure is 4.7, at 295 K, by x-ray diffraction under pressure, on a powder (Wilhelm et al., arXiv:cond-mat/0703031, 2007).", "The measured Debye temperature is 390 K, from the low-temperature heat capacity, on three single crystals (Wilhelm et al., arXiv:1610.00862, 2016).", "The measured heat capacity is 25.85 J/(K·mol of atoms), at 298 K, by heat-pulse calorimetry (Wilhelm et al., arXiv:1610.00862, 2016).", "The measured standard entropy is 32.85 J/(K·mol of atoms), at 298 K, from the heat capacity (Wilhelm et al., arXiv:1610.00862, 2016).", "The measured Sommerfeld coefficient is 10.6 mJ/K² per mole of formula units, at low temperatures, from the heat capacity, on single crystals (Wilhelm et al., arXiv:1610.00862, 2016).", "A real order can be non-collinear, or repeat over a longer distance than any of the few arrangements that are calculated.", "A measured moment includes the orbital part, which a calculation without spin–orbit coupling leaves out.", "An ordered moment that is measured by neutrons includes the orbital part, and in an antiferromagnet is lowered by zero-point fluctuations of the spins, while a calculated one is the spin within a sphere.", "Measured: Sommerfeld coefficient 5.3 mJ/(K² mol of atoms) (at low temperatures, from the heat capacity, on single crystals).", "Measured: saturation moment per atom 0.5 μB (B20, bulk, field-saturated helimagnet).", "Measured: saturation moment per atom 0.5 μB (cubic B20).", "Measured: volume 12.89 Å³/atom (diffraction)."], "notes_on_the_results": {"notes": ["Another structure of this formula, one from the Materials Project in space group P6/mmm, lies 105 meV per atom below the crystal. That structure has a formation energy of 0.009 eV per atom and 14.7 Å³ per atom, and is listed with 6 atoms in its primitive cell. On its own mesh of k-points, that structure's gap is zero in r²SCAN (a full calculation may find another magnetic order). The Materials Project or the COD lists a sample in that space group.", "The relaxed crystal is itself among the listed phases, one from the Materials Project, and the Materials Project or the COD lists a sample in its space group.", "In its magnetic order, a distortion strains the crystal by up to 1.7% and shifts atoms by up to 0.09 Å, which is averaged out in the structure that is given."]}, "run_times": {"relaxation_and_ground_state": ["r²SCAN single point, 6 runs (8 atoms): from 4 s (432 k-points, light settings) to 1.8 min (864 k-points, spin-polarised) on 4 vCPUs, summing to 4.3 min.", "r²SCAN single point, 16 runs (spin-polarised): from 25 s (16 atoms, 216 k-points, light settings) to 2.0 min (16 atoms, 432 k-points) on 16 vCPUs, summing to 18 min.", "r²SCAN relaxation, 5 runs (spin-polarised): from 98 s (8 atoms, 432 k-points, 9 steps) to 7.5 min (16 atoms, 180 k-points, 7 steps) on 16 vCPUs (AMD EPYC), summing to 23 min.", "r²SCAN single point with band energies, 5 runs (8 atoms, 864 k-points, spin-polarised): from 93 s (bands at 29 k-points) to 4.8 min (bands at 980 k-points) on 16 vCPUs (AMD EPYC), summing to 14 min.", "Together these used 15 vCPU-hours."]}}